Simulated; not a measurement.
{"material": "amorphous Sb₁₂Ge₇Se₈₁", "nominal_atomic_percent": {"Ge": 7.0, "Sb": 12.0, "Se": 81.0}, "how_its_cells_were_made": "A learned potential (a NEP) cooled 6 melts of about 100 atoms (starting temperature 1200 K) at 0.7 K/ps, under 0.3 GPa, and another, PET-MAD, annealed them. VASP, in r²SCAN+rVV10 without spin, then relaxed each glass's atoms and volume at 0 K. The melts were cooled under a load, which was chosen to bring six trial glasses near their measured densities. So fast a quench leaves more disorder than a real glass has, and the composition may really crystallise or unmix.", "cell": "Number 3 of 6. One cell's values scatter about the glass's.", "atoms_in_the_cell": {"Ge": 7, "Sb": 12, "Se": 81}, "structure": {"method": "A learned potential's quench, last relaxed in r²SCAN+rVV10 by our DFT code.", "cubic_cell_side_angstrom": 14.619, "positions_angstrom": {"Ge": [[2.62, 6.08, 9.03], [8.31, 2.15, 8.41], [1.76, 11.79, 3.87], [6.38, 9.55, 1.81], [0.56, 11.76, 13.18], [3.03, 8.95, 2.17], [10.63, 0.55, 10.8]], "Sb": [[2.4, 3.61, 11.52], [5.96, 0.95, 3.28], [13.14, 0.78, 13.02], [13.33, 10.81, 4.89], [10.84, 3.83, 6.72], [12.0, 11.54, 0.72], [11.45, 7.74, 2.13], [12.76, 3.99, 3.56], [1.5, 5.76, 14.22], [5.59, 4.35, 7.79], [11.97, 9.32, 8.31], [0.79, 10.69, 9.69]], "Se": [[14.17, 2.65, 1.79], [8.33, 0.98, 10.49], [6.02, 7.56, 0.54], [6.03, 1.79, 7.84], [2.29, 5.34, 2.07], [13.39, 9.61, 1.78], [11.1, 3.89, 14.53], [13.79, 5.69, 6.88], [12.05, 2.4, 11.19], [3.92, 7.48, 6.18], [10.34, 6.29, 13.69], [11.56, 13.87, 9.03], [0.31, 1.75, 5.95], [6.18, 11.55, 0.5], [8.86, 4.44, 8.53], [11.41, 13.09, 2.77], [4.14, 1.17, 12.79], [14.0, 8.51, 9.67], [9.09, 9.2, 6.88], [11.85, 7.52, 4.73], [4.1, 13.33, 8.08], [0.72, 9.38, 13.46], [6.15, 3.39, 0.19], [6.99, 14.3, 5.32], [10.84, 10.54, 10.32], [8.9, 11.3, 9.31], [8.48, 9.64, 2.95], [0.9, 0.14, 9.33], [12.23, 1.66, 0.84], [5.29, 4.64, 3.84], [14.23, 13.06, 0.31], [1.18, 9.87, 5.14], [8.5, 5.73, 12.25], [9.83, 1.46, 6.75], [12.99, 5.95, 1.26], [3.77, 5.1, 13.16], [5.97, 8.03, 7.14], [7.36, 4.79, 4.94], [7.79, 12.54, 3.93], [12.01, 7.13, 12.08], [0.64, 3.37, 13.43], [5.14, 10.12, 12.18], [9.02, 6.32, 2.04], [2.11, 11.08, 1.65], [4.74, 6.74, 10.02], [5.89, 12.57, 9.39], [14.37, 13.06, 4.05], [8.92, 4.32, 3.19], [2.06, 0.19, 13.05], [0.94, 5.61, 10.58], [0.43, 14.3, 7.05], [12.68, 1.77, 5.19], [10.87, 6.61, 10.13], [4.88, 9.3, 3.61], [7.07, 9.85, 5.9], [9.69, 9.48, 0.93], [7.24, 10.78, 13.19], [3.83, 8.3, 0.0], [9.13, 13.45, 2.22], [2.13, 9.31, 11.56], [9.7, 13.13, 7.91], [4.3, 2.59, 4.46], [0.22, 4.83, 4.93], [13.81, 12.0, 11.27], [9.79, 7.17, 5.75], [2.77, 12.53, 12.69], [2.19, 8.02, 7.71], [9.42, 2.65, 13.4], [2.97, 4.1, 7.78], [3.2, 0.61, 9.14], [8.77, 7.52, 10.77], [11.01, 13.92, 12.82], [4.22, 13.78, 2.57], [5.53, 10.28, 9.9], [1.53, 7.33, 3.11], [3.64, 12.96, 4.73], [8.02, 1.9, 0.49], [12.95, 4.02, 8.3], [4.41, 1.92, 0.47], [5.64, 4.6, 10.4], [13.18, 11.47, 7.45]]}}, "density": {"method": "The volume that VASP's r²SCAN+rVV10 gave after the learned potential's quench.", "known_error": "It was about 4% under the measured density in 32 chalcogenide glasses and films.", "g_per_cm3": 4.45}, "thermal_conductivity": {"method": "Calculated by the harmonic theory of Allen and Feldman, in r²SCAN+rVV10 without spin, by our plane-wave PAW DFT code. That relaxed the cell's atoms again at its volume, to 0.003 eV/Å, and found its force constants by perturbation theory, at 300 eV and Γ. They were interpolated to 4×4×4 wavevectors, with the long-ranged forces of the Born charges. A mode's diffusivity sums its couplings to the others by the heat flux, and we gave that sum's delta function a Gaussian's standard deviation of 0.35 meV, which is four spacings of the lower half of the modes. The modes have Bose–Einstein statistics, and the structure is frozen at every temperature. Anharmonicity, the long free paths of sound waves, any electrons' heat and a film's interfaces are left out.", "known_error": "It usually reads low, and it failed its check on changes. For about 35 chalcogenide glasses and films at room temperature, it gave a median of about 0.75 of the measured value, and 0.6 to 1.15 for eight in ten. Most bulk selenides read about 0.7, as did Ge₂Sb₂Te₅, the best-measured film, while one laboratory's films and two Te-rich glasses mostly read high. It followed the changes among bulk Ge–Ga–Se glasses, but among like tellurides it did worse than assuming none. Other temperatures are unchecked, and many such glasses soften or crystallise below 600 K.", "at_300_k_w_per_m_k": 0.132, "along_x_y_and_z_at_300_k_w_per_m_k": [0.138, 0.129, 0.13], "by_temperature_w_per_m_k": {"100 K": 0.122, "150 K": 0.128, "200 K": 0.131, "250 K": 0.132, "300 K": 0.132, "400 K": 0.133, "500 K": 0.133, "600 K": 0.134}}, "dielectric_response": {"method": "Perturbation theory in r²SCAN+rVV10 by our DFT code, on one shifted k-point, with the ions' part from the harmonic modes at Γ. One soft mode can dominate that part in a cell.", "known_error": "These weren't checked against measurements, and defect levels in a quenched cell's gap can inflate them. In 99 chalcogenide cells the electronic constant was a median 6% above that of a method in VASP, and the static one 9%. In this cell, the program warned that the k-points may be too few for this response.", "electronic_dielectric_constant": 8.38, "static_dielectric_constant": 13.4, "mean_born_charges_e": {"Ge": 2.4, "Sb": 2.83, "Se": -0.63}}, "run_times": ["r²SCAN+rVV10 relaxation, perturbation theory with a field and Allen–Feldman sums in our DFT code (100 atoms): 1,390 s on 16 vCPUs (AMD EPYC)."]}